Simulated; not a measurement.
{"formula": "Ag2SiSe3", "space_group": "P2_1/c", "property": "refractive index and optical absorption", "method": {"name": "r²SCAN by independent particles, moved to HSE06's gap, without excitons, local fields, phonons or spin–orbit coupling", "program": "dft", "known_error": "In our tests on 54 crystals with direct gaps over 1.2 eV, it missed the refractive index measured below the gap by 3% on average, while Abbe numbers were about a quarter too high, and absorption near the edge was often only half the measured."}, "notes": ["The onsets share the error of HSE06's gap. In our tests on 80 compounds of Cu or Ag, HSE06 missed the measured gap by 0.35 eV on average, and was usually too narrow.", "The remaining notes are on the crystal's structure and ground state.", "r²SCAN puts Cu's and Ag's filled d levels too high, so such a compound's gap is typically 0.6 to 1.1 eV too narrow, and can close."], "caution": "Some of these results are doubtful; see the notes after them.", "values": {"refractive_index_at_long_wavelengths": 2.61, "electronic_permittivity": 6.84, "refractive_index_at_589_nm": 2.95, "refractive_index_at_589_nm_by_polarisation": {"at 19° from a": 2.93, "along b": 2.96, "at 47° from c": 2.97}, "birefringence_at_long_wavelengths": 0.028, "birefringence_at_589_nm": 0.042, "abbe_number": null, "onset_of_direct_absorption_at_1_per_μm_eV": 2.05, "onset_above_band_gap_eV": 0.37, "onset_of_direct_absorption_at_10_per_μm_eV": 3.08, "direct_absorption_at_589_nm_per_μm": 1.5, "efficiency_of_an_ideal_solar_cell_0.5_μm_thick_by_direct_absorption_percent": 17.0}, "structure": {"cell": {"a": 6.865, "b": 6.967, "c": 13.838, "beta": 117.86}, "sites": [["Ag", "4e", 0.013, 0.1344, 0.3654], ["Ag", "4e", 0.266, 0.5412, 0.7605], ["Si", "4e", 0.341, 0.6551, 0.4993], ["Se", "4e", 0.0387, 0.7473, 0.8476], ["Se", "4e", 0.3448, 0.1772, 0.0239], ["Se", "4e", 0.3874, 0.6964, 0.1523]], "relaxed_in": "r²SCAN", "starting_structure": "a guess, made by putting other elements into another crystal's structure, and relaxing or resizing it with learned potentials"}, "ground_state": {"method": "r²SCAN", "program": "dft", "energy_above_hull_meV_per_atom": 18, "magnetic_order": "none"}, "notes_on_the_results": {"notes": ["Every transition is moved up by 0.54 eV, which makes the least direct gap 1.77 eV, as in HSE06. The band gap in HSE06 is 1.68 eV, and without phonons nothing is absorbed between the two.", "The transition across r²SCAN's least direct gap, at Γ, is forbidden or nearly so: its Kane energy 2|p|²/m is under 0.01 eV. The first transition at that point whose mean Kane energy is 1 eV or more lies 0.24 eV higher.", "Some polarisation reaches 1 per μm at 2.02 eV, and at 2.24 eV all of them do, a spread of 0.21 eV. The first polarisation lies at 23° from a and the last at 48° from c, 87° apart.", "Up to 9 eV, the mean ε₂, smoothed, has peaks of 7.7 at 4.3 eV and 7.9 at 5.7 eV.", "Light of 589 nm lies above the direct gap, so the index there is the real part of a complex one, which we haven't tested and which can change fast with the wavelength. The mean index rises by 0.1724 from 656 to 486 nm, for an Abbe number of 11.3, which doesn't count, since the crystal absorbs at or near those wavelengths.", "Sunlight (AM1.5G) offers 22.9 mA/cm² above the band gap of 1.68 eV, of which a film 500 nm thick on a mirror, with no reflection at its front, absorbs 13.5 by direct transitions. With only the radiative loss of a perfect absorber with that gap, a film's efficiency would be 17.0%.", "The remaining notes are on the crystal's structure and ground state.", "An estimate puts this formula's other structure higher. It rests on a stored DFT result in the DFT code's r²SCAN+rVV10, shifted by a fit to the scale of the DFT code's r²SCAN. Only the shift depends on a structure that a learned potential relaxed."]}, "run_times": {"this_property": ["HSE06 single point with band energies (24 atoms, 36 k-points, bands at 8 k-points): 1.7 min on 32 vCPUs (AMD EPYC).", "r²SCAN single point with independent-particle optics (24 atoms, 36 k-points, 107 empty bands): 34 min on 4 vCPUs (AMD EPYC).", "r²SCAN single point with independent-particle optics (24 atoms, 36 k-points, 1 k-point for the optics, 36 empty bands): 22 s on 16 vCPUs (AMD EPYC).", "Together these used 3.3 vCPU-hours."]}}